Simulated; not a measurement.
{"formula": "BaPtGe2", "space_group": "Cmcm", "property": "plasma frequency and Fermi velocity", "method": {"name": "r²SCAN", "program": "The DFT code and BoltzTraP2 26.3.1", "known_error": "In our tests on 28 metals, its plasma frequencies missed the measured ones by 13% in the median and were mostly too high, most of all in the magnets Fe and FeSn, at 1.7 and 2.6 times the measured."}, "notes": ["BoltzTraP2 interpolated the bands from 484 irreducible k-points. The sums over the Fermi surface are at 300 K, without spin–orbit coupling. The plasma frequency is Drude's, unscreened. All electrons are taken to have one mean free path λ, which isn't calculated. Correlations that make electrons heavier are left out."], "caution": "The crystal's structure or ground state is in some doubt; see the notes after the results.", "structure": {"cell": {"a": 4.195, "b": 12.59, "c": 7.106}, "sites": [["Ba", "4c", 0, 0.0598, 0.25], ["Pt", "4c", 0, 0.7853, 0.25], ["Ge", "8f", 0, 0.3307, 0.0547]], "relaxed_in": "r²SCAN", "starting_structure": "a calculated one from the Alexandria database"}, "values": {"plasma_frequency_eV": 3.87, "rms_fermi_velocity_1e5_m_per_s": 6.31, "resistivity_times_mean_free_path_1e-16_ohm_m2": 21.8, "lowest_plasma_frequency_eV": 2.29, "highest_plasma_frequency_eV": 4.46, "resistivity_times_mean_free_path_along_best_axis_1e-16_ohm_m2": 16.9, "resistivity_times_mean_free_path_along_worst_axis_1e-16_ohm_m2": 49.8}, "ground_state": {"method": "r²SCAN", "program": "dft", "energy_above_hull_meV_per_atom": 54, "magnetic_order": "none"}, "notes_on_the_results": {"notes": ["The plasma frequency is 4.46 eV along a, 4.45 along c and 2.29 along b, with a root mean square of 3.87. On their own k-mesh, these sums have 0.34 states per eV and atom at the Fermi level.", "The resistivity times λ is 16.9 × 10⁻¹⁶ Ω m² along c, 17.1 along a and 49.8 along b, with a harmonic mean of 21.8.", "The remaining notes are on the crystal's structure and ground state.", "Another structure of this formula, one from Alexandria in space group Cmcm too but with its atoms arranged differently, lies 14 meV per atom below the crystal."]}, "run_times": {"this_property": ["r²SCAN single point with band energies (8 atoms, 240 k-points, bands at 83 k-points): 27 s on 4 vCPUs (Intel Xeon).", "r²SCAN single point with band energies, 4 runs (8 atoms, 240 k-points): from 12 s to 21 s (both of those: bands at 320 k-points) on 16 vCPUs (Intel Xeon), summing to 74 s.", "BoltzTraP2, band interpolation and Boltzmann transport, 3 runs (8 atoms): from 6 s (6 bands, 83 irreducible k-points) to 10 s (5 bands, 484 irreducible k-points) on 4 vCPUs (AMD EPYC), summing to 25 s.", "Together these used 23 vCPU-minutes."]}}